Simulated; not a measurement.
{"formula": "ScZrRuZn", "space_group": "P4mm", "property": "electric field gradients and quadrupole couplings", "method": {"name": "r²SCAN", "program": "dft", "known_error": "In our tests on 74 crystals, 83 quadrupole couplings of various elements lay typically 10% from the measured ones, and within 25% four times in five, though small ones can be far off."}, "notes": ["The gradients are for atoms at rest. Vzz is the tensor's principal value of largest size. A coupling is the size of eQVzz/h, for the isotope's tabulated quadrupole moment Q (Stone, IAEA, INDC(NDS)-0833, 2021)."], "caution": "Some of these results are doubtful; see the notes after them.", "structure": {"cell": {"a": 3.275, "c": 6.617}, "sites": [["Sc", "1a", 0, 0, 0], ["Zr", "1a", 0, 0, 0.4777], ["Ru", "1b", 0.5, 0.5, 0.2474], ["Zn", "1b", 0.5, 0.5, 0.744]], "relaxed_in": "r²SCAN", "starting_structure": "a calculated one from the Alexandria database"}, "values": {"sites": {"Sc": {"Vzz_1e21_V_per_m2": -0.73, "asymmetry": 0.0, "Vzz_axis": "along c (towards a neighbouring Zr)", "isotope": "45Sc", "quadrupole_coupling_size_MHz": 3.88, "highest_NQR_line_MHz": 0.83}, "Zr": {"Vzz_1e21_V_per_m2": 0.89, "asymmetry": 0.0, "isotope": "91Zr", "quadrupole_coupling_size_MHz": 3.8, "highest_NQR_line_MHz": 1.14}, "Ru": {"Vzz_1e21_V_per_m2": 1.57, "asymmetry": 0.0, "isotope": "101Ru", "quadrupole_coupling_size_MHz": 17.4, "highest_NQR_line_MHz": 5.23}, "Zn": {"Vzz_1e21_V_per_m2": 1.51, "asymmetry": 0.0, "isotope": "67Zn", "quadrupole_coupling_size_MHz": 4.45, "highest_NQR_line_MHz": 1.33}}}, "ground_state": {"method": "r²SCAN", "program": "dft", "energy_above_hull_meV_per_atom": 33, "magnetic_order": "none"}, "notes_on_the_results": {"notes": ["At Zr, Ru and Zn, a coarser mesh of k-points may change the gradient by up to a quarter, or by 0.04 × 10²¹ V/m² where it is small."]}, "run_times": {"this_property": ["r²SCAN single point with electric field gradients (4 atoms, 13,824 k-points): 23 s on 16 vCPUs (AMD EPYC).", "r²SCAN single point with electric field gradients (4 atoms, 5,408 k-points): 35 s on 4 vCPUs (AMD EPYC).", "Together these used 8.5 vCPU-minutes."]}}